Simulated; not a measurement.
{"formula": "Fe6BC", "space_group": "Pmc2_1", "property": "orbital make-up of the electronic states", "method": {"name": "r²SCAN, with Löwdin's projections of the states", "program": "our DFT code", "known_error": "In our tests on 61 crystals, our DFT code and VASP agreed within 0.05 eV on a centre and 1 point on a share nine times in ten, but another choice of orbitals often changes a share by 10 to 60% of itself, and typically moves a centre by 0.1 eV, or by 0.3 for an early metal's d and 0.7 for a metal's p."}, "notes": ["Our DFT code projects the states on free atoms' orbitals, made orthogonal by Löwdin's method, and our own script averages over energy, so counts and shares are approximate.", "A shell's centre is the mean energy of the middle 80% of its filled states, over all its element's atoms, and its marks are the means around their 10% and 90% points. Its count includes its share of the bonds, so a formally empty shell has one too.", "Energies are from the Fermi level, and states are counted down to −12 eV, or −17 for B 2p and C 2p. A shell may have gaps between its marks, so its centre is a mean and needn't be a level. Weight in a distant band can pull a mark far out, and the centre too.", "Densities of states are of both spins, and are converged to about 5%, except beside narrow peaks and in dips. Those at the Fermi level are averaged over about 0.1 eV, so beside a steep edge they take in its tail.", "The rest of the states lies in shells that aren't named, such as most elements' outer s, or in no orbital, as between the atoms. Most metals' empty p shells aren't projected on, so their neighbours' counts and shares take in part of that weight.", "The remaining notes are on the crystal's structure and ground state.", "r²SCAN puts the magnetic metals Cr, Fe and Co too low in energy beside many of their compounds, so one that has been made can seem unstable, most of all where that element is among its competing phases.", "r²SCAN can give a metal moments that are too large, or that the real one lacks, and can choose the wrong order."], "structure": {"cell": {"a": 6.602, "b": 4.418, "c": 5.339}, "sites": [["Fe", "2a", 0, 0.137, 0], ["Fe", "2b", 0.5, 0.4005, 0.0521], ["Fe", "4c", 0.1974, 0.401, 0.3423], ["Fe", "4c", 0.3124, 0.0916, 0.6908], ["B", "2a", 0, 0.3231, 0.6333], ["C", "2b", 0.5, 0.1839, 0.395]], "relaxed_in": "r²SCAN", "starting_structure": "a calculated one from the Materials Project"}, "values": {"filled_shells": {"Fe 3d": {"electrons_per_atom": 6.7, "centre_eV": -2.85, "lower_mark_eV": -5.3, "upper_mark_eV": -0.9}, "B 2p": {"electrons_per_atom": 2.9, "centre_eV": -4.58, "lower_mark_eV": -6.8, "upper_mark_eV": -1.9}, "C 2p": {"electrons_per_atom": 3.6, "centre_eV": -5.66, "lower_mark_eV": -7.4, "upper_mark_eV": -2.3}}, "states_at_the_fermi_level_per_eV_per_atom": 0.54, "mean_states_per_eV_per_atom_in_ranges_from_the_fermi_level": {"−1.5 to 0 eV": 0.73, "−0.3 to 0 eV": 0.56, "0 to 0.3 eV": 0.49, "0 to 1.5 eV": 0.69}, "shares_at_the_fermi_level_percent": {"Fe 3d": 85, "C 2p": 4, "B 2p": 3, "the rest": 8}, "states_at_the_fermi_level_per_eV_per_atom_of_its_element": {"Fe 3d": 0.6, "B 2p": 0.15, "C 2p": 0.18}}, "ground_state": {"method": "r²SCAN", "program": "our DFT code", "energy_above_hull_meV_per_atom": 97, "magnetic_order": "ferromagnetic"}, "notes_on_the_results": {"notes": ["Within 1.5 eV of the Fermi level the density of states, per eV and atom and averaged over about 0.1 eV, is highest (1.33) at the lower end of that range. Within 1.5 eV of the Fermi level it is lowest (0.46) at +0.15 eV."]}, "run_times": {"this_property": ["Our DFT code, r²SCAN single point with density of states (16 atoms, 336 k-points, 1,800-point k-mesh for the density of states, spin-polarised): 2.9 min on 16 vCPUs (AMD EPYC)."]}}